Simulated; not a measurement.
{"formula": "CaAcMo2O8", "space_group": "I-4", "property": "magnetic ordering temperature, exchange couplings and magnons", "method": {"name": "r²SCAN+U (U = 2.7 eV on Mo) fit to collinear orders' energies, with a classical Monte Carlo", "program": "The DFT code and UppASD 6.0.2", "known_error": "On oxides and fluorides with a U it was mostly too low, and came within a quarter of the measured ordering temperature for 7 of 9 in our first test but only 1 of 11 in a second, where it gave 0.1 to 2 times the measured one, and it was far too high for a ferromagnetic iodide."}, "notes": ["These values belong to the calculated collinear order, which may well not be the real one, and another order would have others.", "The couplings are from the energies of collinear orders, with the relaxed crystal held. 6 runs were made, in cells of up to 24 atoms. The k-meshes have 60 to 72 points.", "The model leaves out anisotropy, which can hold a collinear order against a small gain.", "The Curie–Weiss temperature is much rougher than an ordering temperature, and can have the wrong sign where couplings compete.", "A coupling's neighbours are the number of such pairs that an atom of its first site has, on average.", "With the same couplings, quantum spins S would have mean-field and Curie–Weiss temperatures (S + 1)/S times as large as these classical ones.", "With a U the couplings and magnons may still be too strong. Classical spins order too low, which can hide that in the temperature.", "An element's sites are numbered as they come in the structure.", "The values leave out spin–orbit coupling.", "The remaining notes are on the crystal's structure and ground state.", "The gap in r²SCAN+U may be too narrow, but a U on Mo or W can also open a gap in a crystal that is really a metal.", "r²SCAN+U can choose the wrong magnetic order, or give one to a crystal that really has none.", "A U can give moments to a compound with one d electron that really has none, as it does the metal SrVO₃, and VO₂, whose ions really pair."], "caution": "Some of these results are doubtful; see the notes after them.", "structure": {"cell": {"a": 5.406, "c": 11.615}, "sites": [["Ca", "2a", 0, 0, 0], ["Ac", "2c", 0, 0.5, 0.25], ["Mo", "2b", 0, 0, 0.5], ["Mo", "2d", 0, 0.5, 0.75], ["O", "8g", 0.1387, 0.2614, 0.8331], ["O", "8g", 0.1614, 0.7522, 0.4205]], "relaxed_in": "r²SCAN+U (U = 2.7 eV on Mo)", "starting_structure": "a calculated one from the Alexandria database"}, "values": {"curie_temperature_K": null, "mean_field_temperature_K": null, "curie_weiss_temperature_K": 1.2, "model_keeps_the_order": false, "magnon_bandwidth_meV": null, "mean_spins_with_what_they_induce_μB": {"Mo1": 1.0}, "chief_couplings": [{"pair": "Mo1–Mo1", "distance_Å": 5.41, "neighbours": 4, "J_meV": 0.17}, {"pair": "Mo1–Mo1", "distance_Å": 6.95, "neighbours": 8, "J_meV": 0.03}, {"pair": "Mo1–Mo1", "distance_Å": 7.65, "neighbours": 4, "J_meV": -0.16}]}, "ground_state": {"method": "r²SCAN+U", "program": "dft", "energy_above_hull_meV_per_atom": 29, "magnetic_order": "ferromagnetic", "kind_of_order_is_decided_in_this_method": false}, "notes_on_the_results": {"notes": ["They are fitted to E = −Σ J e·e over pairs of unit vectors, so a positive J favours parallel spins. There are 3 couplings, out to 7.6 Å, which take in those of longer bonds. They have as many terms as there are energies, so nothing tests the fit. One of the orders lies 0.16 meV per spin below the calculated order.", "All of one atom's couplings add up to: Mo1 +0.31 meV.", "Cooled in UppASD, the model ends in a spiral with a period of about 13 Å, 0.18 meV per spin below this order. That gain is 53.1% of the cooled state's energy. In that state the Mo1–Mo1 pairs at 5.41 Å that are parallel in this order have a mean cosine of +0.05, and the Mo1–Mo1 pairs at 7.65 Å that are parallel in this order have a mean cosine of −0.90.", "In a classical Monte Carlo (UppASD) the cooled state orders at 1.2 K, against 2.6 K in mean field. Since that state isn't the collinear order that was calculated, neither of its temperatures is given as a value.", "The remaining notes are on the crystal's structure and ground state.", "The magnetic order is undecided, since the lowest states are too close to rank with confidence.", "The gap depends on the order: in r²SCAN+U and on the same k-points, another state, with opposed spins and no net moment, has a gap that is 0.10 eV wider."]}, "run_times": {"this_property": ["r²SCAN+U single point, 6 runs (24 atoms, spin-polarised): from 46 s (64 k-points) to 2.3 min (72 k-points) on 16 vCPUs (Intel Xeon), summing to 8.3 min.", "UppASD, classical Heisenberg Monte Carlo temperature scan with the model's ground state (1 spin and 8 couplings per cell, supercells of some thousands of spins): 41 s on 16 vCPUs (AMD EPYC).", "Together these used 2.4 vCPU-hours."]}}